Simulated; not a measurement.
{"formula": "Tm(HCO2)3", "space_group": "R3m", "property": "infrared spectrum", "method": {"name": "r²SCAN, from the harmonic vibrations at Γ and the Born charges", "program": "our DFT code", "known_error": "In our tests of r²SCAN on 200 measured infrared and Raman lines of 41 crystals, half of the frequencies were within 1.6% and nine in ten within 7%, soft ones worst, but no intensity was compared with a measurement; none of those tests used our PAW files with 4f in the core."}, "notes": ["By symmetry, the optical modes are 8A1 + 12E, seen in both Raman and infrared spectra; and 4A2, seen in neither.", "Only a few kinds of bond are examined in naming a mode's motion, so it may also stretch others.", "The lines are at their harmonic, transverse frequencies. Stability away from Γ wasn't calculated. Intensities are areas, averaged over directions and for a mole of the formula as it's written. A relative one has the largest as 100, and is null where symmetry forbids the line. Brackets give the direction of the field that is absorbed. Only the main shares of the kinetic energy are given.", "Harmonic stretches of bonds to H lie several per cent above the real ones.", "The remaining notes are on the crystal's structure and ground state.", "Tm is calculated as trivalent, with its 4f electrons held in the core, so their moment and levels are left out. Its PAW file is pslibrary's, regenerated with an added f projector that was set by agreement with VASP.", "Tm's empty 4f level may really lie below the conduction band, and narrow the gap.", "The gap in r²SCAN is usually too narrow, unless a real 4f level lies inside it."], "values": {"infrared_active_lines": 20, "strongest_line_cm-1": 1602, "its_intensity_km_per_mol": 3750, "total_intensity_km_per_mol": 6972, "highest_polar_longitudinal_frequency_cm-1": 3081, "lines": [{"frequency_cm-1": 142, "symmetry": "A1 (∥ c)", "relative_intensity": 5, "raman_active": true, "kinetic_energy": "Tm 44%, O 38%, C 16%", "motion": "shifts HCO₂ groups"}, {"frequency_cm-1": 151, "symmetry": "A2", "relative_intensity": null, "raman_active": false, "kinetic_energy": "O 94%", "motion": "turns HCO₂ groups"}, {"frequency_cm-1": 156, "symmetry": "E (⊥ c)", "relative_intensity": 2, "raman_active": true, "kinetic_energy": "O 44%, C 28%, Tm 22%", "motion": "shifts HCO₂ groups"}, {"frequency_cm-1": 187, "symmetry": "E (⊥ c)", "relative_intensity": 0, "raman_active": true, "kinetic_energy": "O 55%, C 23%, H 18%", "motion": "turns HCO₂ groups"}, {"frequency_cm-1": 217, "symmetry": "E (⊥ c)", "relative_intensity": 8, "raman_active": true, "kinetic_energy": "O 69%, C 21%", "motion": "shifts HCO₂ groups"}, {"frequency_cm-1": 233, "symmetry": "E (⊥ c)", "relative_intensity": 14, "raman_active": true, "kinetic_energy": "O 57%, C 24%", "motion": "shifts HCO₂ groups"}, {"frequency_cm-1": 264, "symmetry": "A2", "relative_intensity": null, "raman_active": false, "kinetic_energy": "O 60%, C 34%", "motion": "shifts HCO₂ groups"}, {"frequency_cm-1": 272, "symmetry": "E (⊥ c)", "relative_intensity": 0, "raman_active": true, "kinetic_energy": "O 82%", "motion": "turns HCO₂ groups"}, {"frequency_cm-1": 283, "symmetry": "A1 (∥ c)", "relative_intensity": 0, "raman_active": true, "kinetic_energy": "O 83%, C 16%", "motion": "shifts HCO₂ groups"}, {"frequency_cm-1": 301, "symmetry": "A2", "relative_intensity": null, "raman_active": false, "kinetic_energy": "O 41%, H 32%, C 27%", "motion": "turns HCO₂ groups"}, {"frequency_cm-1": 330, "symmetry": "A1 (∥ c)", "relative_intensity": 0, "raman_active": true, "kinetic_energy": "O 79%", "motion": "turns HCO₂ groups"}, {"frequency_cm-1": 348, "symmetry": "E (⊥ c)", "relative_intensity": 0, "raman_active": true, "kinetic_energy": "O 91%", "motion": "turns HCO₂ groups"}, {"frequency_cm-1": 785, "symmetry": "E (⊥ c)", "relative_intensity": 0, "raman_active": true, "kinetic_energy": "O 75%, C 23%", "motion": "bends HCO₂ groups"}, {"frequency_cm-1": 789, "symmetry": "A1 (∥ c)", "relative_intensity": 6, "raman_active": true, "kinetic_energy": "O 72%, C 26%", "motion": "bends HCO₂ groups"}, {"frequency_cm-1": 1102, "symmetry": "A2", "relative_intensity": null, "raman_active": false, "kinetic_energy": "H 61%, C 34%", "motion": "bends HCO₂ groups"}, {"frequency_cm-1": 1116, "symmetry": "E (⊥ c)", "relative_intensity": 0, "raman_active": true, "kinetic_energy": "H 61%, C 34%", "motion": "bends HCO₂ groups"}, {"frequency_cm-1": 1381, "symmetry": "E (⊥ c)", "relative_intensity": 2, "raman_active": true, "kinetic_energy": "O 56%, C 40%", "motion": "stretches C–O symmetrically"}, {"frequency_cm-1": 1388, "symmetry": "A1 (∥ c)", "relative_intensity": 14, "raman_active": true, "kinetic_energy": "O 58%, C 38%", "motion": "stretches C–O symmetrically"}, {"frequency_cm-1": 1441, "symmetry": "A1 (∥ c)", "relative_intensity": 3, "raman_active": true, "kinetic_energy": "H 65%, O 23%", "motion": "bends HCO₂ groups"}, {"frequency_cm-1": 1466, "symmetry": "E (⊥ c)", "relative_intensity": 20, "raman_active": true, "kinetic_energy": "H 81%, O 15%", "motion": "bends HCO₂ groups"}, {"frequency_cm-1": 1597, "symmetry": "A1 (∥ c)", "relative_intensity": 7, "raman_active": true, "kinetic_energy": "C 57%, H 28%", "motion": "stretches C–O antisymmetrically"}, {"frequency_cm-1": 1602, "symmetry": "E (⊥ c)", "relative_intensity": 100, "raman_active": true, "kinetic_energy": "C 67%, O 20%", "motion": "stretches C–O antisymmetrically"}, {"frequency_cm-1": 3078, "symmetry": "A1 (∥ c)", "relative_intensity": 2, "raman_active": true, "kinetic_energy": "H 92%", "motion": "stretches C–H"}, {"frequency_cm-1": 3080, "symmetry": "E (⊥ c)", "relative_intensity": 0, "raman_active": true, "kinetic_energy": "H 91%", "motion": "stretches C–H"}]}, "structure": {"cell": {"a": 10.248, "c": 3.908}, "sites": [["Tm", "3a", 0, 0, 0], ["H", "9b", 0.1613, 0.8387, 0.4809], ["C", "9b", 0.1794, 0.8206, 0.2134], ["O", "9b", 0.1302, 0.8698, 0.9833], ["O", "9b", 0.2497, 0.7503, 0.159]], "relaxed_in": "r²SCAN", "starting_structure": "a calculated one from the Materials Project"}, "ground_state": {"method": "r²SCAN", "program": "our DFT code", "energy_above_hull_meV_per_atom": 132, "magnetic_order_without_4f_moments": "none"}, "notes_on_the_results": {"notes": ["The Born charges, as means over directions and each element's atoms, are 4.07 for Tm, 0.16 for H, 1.54 for C and −1.53 for O. A line's dipole needn't follow from the mean Born charges, since their principal values run from 0.36 to 3.31 for C and from −2.78 to −0.64 for O."]}, "run_times": {"this_property": ["Our DFT code, r²SCAN DFPT Γ-point phonons, permittivity and Born charges with their ground state (13 atoms, 112 k-points): 3.7 min on 16 vCPUs (Intel Xeon)."]}}